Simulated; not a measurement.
{"series": "N on Si's site in different crystals", "what_changes": "the host, in order of its band gap", "about": "These values are gathered from the members' own records, and the series may have further members that aren't given here. A pair of members is compared in the methods that have both. The methods disagree on it if two put it in opposite orders, each by more than any stated margin, and it's otherwise too close to tell if one is within that margin. Signs are counted likewise. A percentage is null where the mean size is within the margin. Agreement between methods doesn't show that they're right.", "quantities": [{"quantity": "formation energy from the elements at 0 K, with the Fermi level in mid-gap, in eV", "methods_and_checks": ["The guest comes from its element at 0 K, and any atom that it replaces returns to its own, so no compound limits their chemical potentials. The Fermi level is in the middle of HSE06's gap, and each method has its own lowest charge there. The elements have r²SCAN's structures and magnetic orders in each method, but for weak moments and moves worth under 0.05 eV, and any change that r²SCAN found in a larger supercell is added in each. Unless it's noted otherwise, the r²SCAN and rev-vdW-DF2 values are VASP's, shifted by our DFT code's difference from it on single points in r²SCAN. The HSE06 value comes from the same code and supercells as its levels, with no dispersion forces. The rev-vdW-DF2 value comes from single points in VASP on r²SCAN's structures and spins, at each charge within 0.5 eV of the lowest in r²SCAN. HSE06's and rev-vdW-DF2's formation energies haven't been checked against measurements."], "members": [{"member": "MoSi2 (P6_222)", "r²SCAN": 2.52, "rev-vdW-DF2": 1.81}, {"member": "Si (Fd-3m)", "r²SCAN": 1.58, "HSE06": 1.89, "rev-vdW-DF2": 1.32}], "agreement": {"margin": 0.1, "all methods": {"on_each_member's_sign": {"agree": 2, "disagree": 0}, "on_each_pair's_order": {"agree": 1, "disagree": 0}}, "rev-vdW-DF2 against r²SCAN": {"on_each_member's_sign": {"agree": 2, "disagree": 0}, "on_each_pair's_order": {"agree": 1, "disagree": 0}, "mean_difference": -0.485, "mean_absolute_difference_as_percent_of_the_mean_size": 23.7, "mean_absolute_difference_in_changes_between_members_as_percent_of_their_mean_size": 47.9}}}]}